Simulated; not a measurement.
{"formula": "Zr2MoAl3", "space_group": "R-3m", "property": "magnetic moments under pressure", "method": {"name": "r²SCAN, from cells of slightly less and more volume with the shape and atoms relaxed, at 0 K", "program": "dft", "known_error": "In our tests of r²SCAN on three strongly magnetic metals, the net moment's fall with pressure was within 12% of the measured one in two of them, but three times too small in YFe₂, and in 29 crystals whose d ln m/d ln V was 1 or more, another meta-GGA found no magnetic order in half, and typically differed by a factor of two in the rest."}, "caution": "Some of these results are doubtful; see the notes after them.", "structure": {"cell": {"a": 5.321, "c": 13.128}, "sites": [["Zr", "6c", 0, 0, 0.3718], ["Mo", "3a", 0, 0, 0], ["Al", "9d", 0.5, 0, 0.5]], "relaxed_in": "r²SCAN", "starting_structure": "a calculated one from the Alexandria database"}, "values": {"log_moment_slope_with_log_volume": null, "hydrostatic_bulk_modulus_GPa": 137}, "ground_state": {"method": "r²SCAN", "program": "dft", "energy_above_hull_meV_per_atom": 22, "magnetic_order": "ferromagnetic", "kind_of_order_is_decided_in_this_method": false}, "notes_on_the_results": {"notes": ["With 2% less and more volume (steps of 0.02 in ln V), and the shape and atoms relaxed, in the same magnetic order, the pressure changes by +2.86 and −2.64 GPa, which is a bulk modulus of 137 GPa. Each 1% of volume changes a by 0.35% and c by 0.30%.", "The integral of the spin density's size, which is 0.08 μB per atom, changes by +8.05% when squeezed and by −23.15% when stretched. Those make no single slope, as where the spin state changes. The squeezed side alone gives a d ln m/d ln V of −4.03 and the stretched side −11.58, and neither counts as a result.", "The remaining notes are on the crystal's structure and ground state.", "The magnetic order is undecided, since the lowest states are too close to rank with confidence. DFT often gives a metal weak moments that the real one lacks, so this one's may not be real."]}, "run_times": {"this_property": ["r²SCAN relaxation in a fixed cell, 5 runs (6 atoms, 1,024 k-points, spin-polarised): from 13 s to 36 s (both of those: 3 steps) on 16 vCPUs (Intel Xeon), summing to 1.7 min."]}}